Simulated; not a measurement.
{"formula": "Hg2P2O7·2H2O", "space_group": "P-1", "property": "point defect", "of": {"defect": "C on O's site", "site": ["O", "2i", 0.1622, 0.7646, 0.018]}, "method": {"name": "HSE06 supercell at one k-point, with the atoms held where r²SCAN left them after a search in PBEsol, and corrected for its size", "program": "VASP 6.6.1, with our DFT code for the band gap and the permittivities, and pydefect 0.10.1 for the correction"}, "notes": ["Only the nearest neighbours are listed, so longer bonds may be left out.", "The remaining notes are on the crystal's structure and ground state.", "The gap in r²SCAN is typically 20 to 30% too narrow, by our tests."], "caution": "Some of these results are doubtful; see the notes after them.", "structure": {"cell": {"a": 6.949, "b": 7.444, "c": 7.968, "alpha": 84.65, "beta": 75.13, "gamma": 72.69}, "sites": [["Hg", "2i", 0.1938, 0.2275, 0.0246], ["Hg", "2i", 0.2571, 0.6398, 0.255], ["H", "2i", 0.1737, 0.279, 0.5143], ["H", "2i", 0.189, 0.1088, 0.6444], ["H", "2i", 0.2051, 0.0384, 0.3721], ["H", "2i", 0.4246, 0.9646, 0.2493], ["P", "2i", 0.2244, 0.5351, 0.6875], ["P", "2i", 0.3306, 0.7965, 0.86], ["O", "2i", 0.0072, 0.4321, 0.2269], ["O", "2i", 0.1171, 0.1725, 0.555], ["O", "2i", 0.1622, 0.7646, 0.018], ["O", "2i", 0.2718, 0.4866, 0.4975], ["O", "2i", 0.2746, 0.7331, 0.694], ["O", "2i", 0.2783, 0.9738, 0.2605], ["O", "2i", 0.3109, 0.0068, 0.8211], ["O", "2i", 0.3613, 0.3874, 0.7841], ["O", "2i", 0.4526, 0.315, 0.1316]], "relaxed_in": "r²SCAN", "starting_structure": "a measured one from the Crystallography Open Database"}, "values": {"host_band_gap_eV": 3.77, "stable_charges": [2, 0, -2], "further_charges_may_be_stable": true, "transition_levels": [{"charges": "+2/0", "above_valence_band_eV": 1.81, "below_conduction_band_eV": 1.96}, {"charges": "0/-2", "above_valence_band_eV": 2.69, "below_conduction_band_eV": 1.08}]}, "ground_state": {"method": "r²SCAN", "program": "our DFT code", "energy_above_hull_meV_per_atom": 5, "magnetic_order": "none"}, "notes_on_the_results": {"notes": ["Charges from +2 to −2 were calculated, in a supercell of 102 atoms whose images lie 10.4 Å apart. There, at one mean-value k-point, away from Γ, VASP relaxed 20 defect structures with PBEsol, and then, with r²SCAN, the best at each charge that the defect held. A relaxation stops, often at its first step in the second functional, once it is predicted to gain under 4 meV more in the first or 8 meV in the second, and that gain is counted. One that runs out of steps may have up to 50 meV left. The size correction (after Kumagai and Oba) uses a static permittivity of 7.5 to 12.1 by axis. Of three sites it is on the one that is lowest at a charge of −2, by 0.51 and 1.77 eV in PBEsol. Its other charges were started only there, and on another site its levels may differ. Of the nine sites that O has, only three were calculated.", "VASP then ran HSE06 on six of the defect's structures and on the perfect cell, with the atoms held. Those are the states that were stable in r²SCAN or might become so, and the hybrid hasn't tested any other charge. The valence-band top is the perfect cell's highest level, moved by r²SCAN's step from its k-point to the true top, and the gap of 3.8 eV is HSE06's by our DFT code. These values leave out spin–orbit coupling, which narrows the ground state's gap by 0.03 eV.", "As the Fermi level rises through the gap, the defect's charge goes from +2 to 0, then −2. (+2/0) lies 1.81 eV above the valence-band top and 1.96 eV below the conduction-band bottom. It takes more than one electron at once, but there the charge +1 lies 0.03 eV higher, so near that a negative U isn't shown. (0/−2) lies 2.69 eV above the valence-band top and 1.08 eV below the conduction-band bottom. It takes more than one electron at once (negative U), and there the charge −1 lies 0.37 eV higher.", "Counting from the valence-band top, the study from r²SCAN's energies, in the same gap, has (+2/+1) at 1.69 eV; (+1/0) at 1.76 eV; (0/−2) at 2.59 eV.", "At a charge of −2, it has 1 P at 1.77 Å and 3 Hg at 2.14 to 2.19 Å, where O had 1 P at 1.54 Å and 1 Hg at 2.19 Å, and lies 0.6 Å off the site, and one Hg atom has moved 1.0 Å towards the defect's site. At a charge of 0, it has 1 O at 1.50 Å and 1 P at 1.79 Å, where O had 1 P at 1.54 Å, and lies 0.8 Å off the site, and 2 O atoms have moved 0.9 to 1.1 Å off their sites. At a charge of +2, it has 1 O at 1.27 Å, where O had 1 P at 1.54 Å (of which 1 P is now 1.79 Å away), and lies 1.9 Å off the site, and one O atom has moved 2.0 Å towards the defect's site.", "HSE06 often makes so wide a gap too narrow, by a few tenths of an eV or, in the widest, by over 2 eV, so levels may lie further from one edge or both than is given, and one just inside the true gap may be missed."], "on_the_method": {"known_error": "Only two deep acceptors' levels were checked, which were 0.06 and 0.13 eV deeper than measured."}}, "run_times": {"this_property": ["Our DFT code, r²SCAN single point, 2 runs (34 atoms): 8 s (36 k-points) and 19 s (120 k-points) on 16 vCPUs.", "Our DFT code, HSE06 single point with band energies (34 atoms, 36 k-points, bands at 1 k-point): 2.5 min on 32 vCPUs (AMD EPYC).", "Our DFT code, r²SCAN single point with band energies (34 atoms, 60 k-points, bands at 4 k-points): 10 s on 16 vCPUs (AMD EPYC).", "Our DFT code, r²SCAN DFPT Γ-point phonons, permittivity and Born charges with their ground state (34 atoms, 48 k-points, further k-points of its own for the field's response): 2.9 min on 16 vCPUs (AMD EPYC).", "pydefect, finite-size charge corrections, 29 runs: 2 to 6 s each on 4 vCPUs, summing to 81 s.", "Its runs, timed or not, include those on the perfect crystal, and the semilocal search for the defect's structures."]}}